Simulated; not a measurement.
{"fragment": "H2", "formula": "H2", "covered_by": "Al*, 8 in the cell, or 7.4 a nm²", "face": "RuAl(100)", "about": "Part of a network of reactions for the thermal atomic layer deposition of RuAl on itself. The slab was cut from the crystal at rev-vdW-DF2's lattice (a = 2.993 Å), and is 8.8 Å thick, with its lowest 57% of atoms held and Al outermost. In rev-vdW-DF2 it had the lowest surface energy of 8 endings of 5 low-index faces that aren't polar, each in its smallest cell, at chemical potentials midway between those of the film's equilibria with its two neighbouring solids. In rev-vdW-DF2's tests of this slab with Cl, CO and an adatom, a finer k-mesh than the energies' moved an energy of adsorption by up to 0.02 eV (0.9%), a wider cell (where the site was the same) by 0.02 eV (0.9%), and more held layers by 0.02 eV (1.2%), where the percentages are of those energies' mean size.", "method": "Plane-wave PAW DFT in our DFT code. rev-vdW-DF2 made the structures and vibrations, from starts that learned potentials proposed, and r²SCAN+rVV10, optB88-vdW and RPBE are single points on those structures. optB88-vdW is close kin to rev-vdW-DF2, so their agreement shows little. RPBE has no dispersion, so it binds large fragments too weakly, to the slab and to each other. A star marks what is adsorbed. Energies are electronic, with no zero-point energy unless they say so. PET-MAD ran with D3 dispersion. The slab is Al48Ru36, with its lowest 48 atoms held, in a cell of 1.07 nm² by 27.5 Å, with a dipole correction. Its k-mesh is 2×2 shifted for structures and 3×3 for energies, which are extrapolated from a Gaussian smearing of 0.2 eV. Each energy had a search for lower electronic states. rev-vdW-DF2's also tested for a magnet, and the other methods have spin only where it found one. In a bond or a structure the slab's atoms are marked (s) and the layer's (l), and z is from the slab's highest atom under the layer alone. Atoms count as bonded within 1.22 times the sum of their covalent radii plus 0.1 Å, and hollows of different stacking aren't told apart. Wavenumbers are with the slab held still, so by the reduced mass the stretch of a bond to one of its atoms is too low, by up to about half where that atom is much the lighter. The layer is held still too, so the stretch of a heavy atom's bond to one of its light atoms can be several times too low. The layer serves as the surface. Its atoms stay near their places in the lowest arrangement found in which all touch the slab, and none of the slab's moves by over about 1.8 Å. Each energy is taken against that layer alone. Whatever the equation names is added to the whole layer. Whether such a layer would form, or last at a process's temperature, isn't tested here.", "the_layer_alone_in_rev-vdW-DF2": {"copies_by_their_bonds": {"Al to 4 Al": 4, "Al to 4 Al and 1 Ru": 4}, "contacts_of_bonding_length_between_copies": {"Al–Al": 12}}, "known_errors": ["Against 9 binding energies of H, O and small molecules on Ru, Rh and Ir, derived from measurements, the mean absolute error was 0.33 eV (29% of the mean size) in rev-vdW-DF2, 0.49 (43%) in r²SCAN+rVV10, 0.33 (29%) in optB88-vdW and 0.29 (25%) in RPBE. In rev-vdW-DF2, all of them were too strong. RPBE's error is mostly that of NH₃ and two alkanes, which it binds too weakly or not at all. In rev-vdW-DF2, 7 differences between them of over 0.2 eV (0.61 on average) were 25% off, and 100% had the right sign. So rev-vdW-DF2 missed our pass mark (0.2 eV and 25%, with differences under 50% off and 85% right in sign). Trends between faces are barely tested. No measured case had a halogen, a precursor or a large ligand, or was on Mo or a compound.", "That check is of clean faces. Among spectators only two values were checked, water's binding among O on Ru and CO's barrier to burning among O on Rh (with 0.44 of a layer, against the measured 0.5), and the mean absolute error was 0.18 eV (20% of the mean size) in rev-vdW-DF2, 0.33 (37%) in r²SCAN+rVV10, 0.18 (21%) in optB88-vdW and 0.27 (30%) in RPBE. These are too few for a pass.", "A lower arrangement may exist. A fragment that is no step's reactant has seldom had such a start.", "Of 161 random states and tops on covered faces, a search twice as long from another seed found one lower by over 0.1 eV for 29 (18%), by 1.12 eV at most, and only a higher one for 25. It found one for 1 of the 2 that had none.", "In 14 random cases with no spin in the narrower cells, VASP's r²SCAN+rVV10 gave the saddles' heights over their two ends within 0.008 eV of this program's on average (1.0% of their mean size), and 0.04 eV at worst."], "search": "The learned potential PET-MAD relaxed 40 starts, and then 16 changes to the lowest. The starts brought the free molecule down onto the layer, so a lower form may lie behind a barrier. Another learned potential relaxed the lowest again, with more starts. DFT relaxed 5 of the proposed structures.", "reaction": "H2(g) → H2*", "its_energy_eV": {"covered": {"rev-vdW-DF2": -0.08, "r²SCAN+rVV10": -0.09, "optB88-vdW": -0.1, "RPBE": 0.02, "range": "0.12 eV, of values near zero (0.02 eV without RPBE)", "signs": "too near zero to tell"}, "clean": {"rev-vdW-DF2": -0.05, "r²SCAN+rVV10": -0.04, "optB88-vdW": -0.06, "RPBE": 0.01}}, "rise_from_the_clean_face_eV": {"rev-vdW-DF2": -0.03, "r²SCAN+rVV10": -0.04, "optB88-vdW": -0.04, "RPBE": 0.01, "range": "0.05 eV, of values near zero (0.01 eV without RPBE)", "signs": "too near zero to tell"}, "in_rev-vdW-DF2": {"bonded": "no bond to the slab", "bonded_on_the_clean_face": "no bond to the slab", "bonds_to_the_slab_Å": "none, and the nearest contact is 3.09 Å", "own_bonds_Å": {"H1–H2": 0.76}, "bader_charge_e": -0.02, "bader_charges_e": {"H1": -0.01, "H2": -0.01}, "work_function_eV": {"the_layer_alone": 4.17, "with_it": 4.14}, "wavenumbers_cm-1": "97i 48 80 137 271 4228", "structure_Å": "H1 0.00 0.00 2.97; H2 0.59 -0.47 2.99"}, "doubts": ["Some of these results are doubtful; see the notes after them."], "notes_on_the_results": {"doubts": ["H2* has an imaginary mode, of 97i cm⁻¹, so a lower structure may lie near."]}, "run_times": ["a search for a fragment's layers with the learned potential PET-MAD (108 atoms): 731 s on 16 vCPUs (AMD EPYC).", "anneals by molecular dynamics, and relaxations with a learned potential, and not DFT (92 atoms): 118 s on one shared H100.", "relaxations with a learned potential, and not DFT, 2 runs (92 to 94 atoms): 1 to 3 s each on one shared H100.", "rev-vdW-DF2 relaxation of a slab in our DFT code, 10 runs (92 to 94 atoms): 37 to 482 s each on 16 vCPUs (AMD EPYC, Intel Xeon).", "rev-vdW-DF2 single point on a slab in our DFT code, with a search for lower electronic states, 4 runs (92 to 94 atoms): 19 to 240 s each on 16 vCPUs (AMD EPYC).", "a search for a fragment's poses with the learned potential PET-MAD (94 atoms): 121 s on 16 vCPUs (AMD EPYC).", "r²SCAN+rVV10 single point on a slab in our DFT code, with a search for lower electronic states, 2 runs (92 to 94 atoms): 136 to 193 s each on 16 vCPUs (AMD EPYC, Intel Xeon).", "optB88-vdW single point on a slab in our DFT code, with a search for lower electronic states, 2 runs (92 to 94 atoms): 36 to 40 s each on 16 vCPUs (AMD EPYC).", "RPBE single point on a slab in our DFT code, with a search for lower electronic states, 2 runs (92 to 94 atoms): 49 to 73 s each on 16 vCPUs (Intel Xeon).", "rev-vdW-DF2 force constants of an adsorbate by finite differences in our DFT code (94 atoms): 182 s on 16 vCPUs (AMD EPYC)."]}